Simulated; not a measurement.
{"layers_of": "CO", "formula": "CO", "series": "Only the coverage changes.", "face": "Rh(211)", "about": "Part of a network of reactions for the thermal atomic layer deposition of Rh on itself. The slab was cut from the crystal at rev-vdW-DF2's lattice (a = 3.811 Å), and is 8.4 Å thick, with its lowest 50% of atoms held. It has (111) terraces three atoms wide, between (100) steps. In rev-vdW-DF2's tests of this slab with Cl, CO and an adatom, a finer k-mesh than the energies' moved an energy of adsorption by up to 0.02 eV (1.3%), a wider cell (where the site was the same) by 0.006 eV (0.4%), and more held layers by 0.03 eV (1.7%), where the percentages are of those energies' mean size. The clean slab has no moment in rev-vdW-DF2, but r²SCAN+rVV10 has a magnetic state that is 2 meV an atom lower, which isn't used.", "method": "Plane-wave PAW DFT in our DFT code. rev-vdW-DF2 made the structures and vibrations, from starts that learned potentials proposed, and r²SCAN+rVV10, optB88-vdW and RPBE are single points on those structures. optB88-vdW is close kin to rev-vdW-DF2, so their agreement shows little. RPBE has no dispersion, so it binds large fragments too weakly, to the slab and to each other. A star marks what is adsorbed. Energies are electronic, with no zero-point energy unless they say so. PET-MAD ran with D3 dispersion. The slab is Rh72, with its lowest 36 atoms held, in a cell of 1.07 nm² by 25 Å, with a dipole correction. Its k-mesh is 2×2 shifted for structures and 3×3 for energies, which are extrapolated from a Gaussian smearing of 0.2 eV. Each energy had a search for lower electronic states. rev-vdW-DF2's also tested for a magnet, and the other methods have spin only where it found one. Each layer is the lowest that was found with every copy whole and touching the slab, and with no atom of the slab over about 1.8 Å from its site. It has to repeat with the cell, so an order that doesn't fit is missed. Copies may not come within bonding distance, of about 1.25 single bonds, except by metal, Si or B atoms, or as bare P. Nothing here tests a layer against breaking up, or against a compound of the film.", "known_errors": ["Against 9 binding energies of H, O and small molecules on Ru, Rh and Ir, derived from measurements, the mean absolute error was 0.33 eV (29% of the mean size) in rev-vdW-DF2, 0.49 (43%) in r²SCAN+rVV10, 0.33 (29%) in optB88-vdW and 0.29 (25%) in RPBE. In rev-vdW-DF2, all of them were too strong. RPBE's error is mostly that of NH₃ and two alkanes, which it binds too weakly or not at all. In rev-vdW-DF2, 7 differences between them of over 0.2 eV (0.61 on average) were 25% off, and 100% had the right sign. So rev-vdW-DF2 missed our pass mark (0.2 eV and 25%, with differences under 50% off and 85% right in sign). Trends between faces are barely tested. No measured case had a halogen, a precursor or a large ligand, or was on Mo or a compound.", "Against the 7 densest layers seen in vacuum on Ru and Rh, the mean absolute error was 0.10 of a layer (17% of the mean size) in rev-vdW-DF2, 0.14 (23%) in r²SCAN+rVV10, 0.10 (17%) in optB88-vdW and 0.08 (14%) in RPBE. Ours end where one more molecule binds by under 30 kT, partly at assumed temperatures, and Cl's and Br's were 56% and 31% too dense in rev-vdW-DF2, though slow sticking may limit the measured ones. Against 2 measured falls of binding with coverage on Ru, the mean absolute error was 0.18 eV (41% of the mean size) in rev-vdW-DF2, 0.15 (34%) in r²SCAN+rVV10, 0.18 (40%) in optB88-vdW and 0.07 (16%) in RPBE. So rev-vdW-DF2 met our pass mark (20% in the layers, and 0.2 eV and 50% in the falls). No measured case was of a large ligand, or on Mo or a compound.", "For 42 random fragments and faces, a search twice as long from another seed differed by 0.010 eV a copy on average over 216 counts (4% of their mean change with coverage), and 0.24 at worst, where no atom of the slab had moved by over 0.8 Å. Where one had, it was 0.037 eV a copy on average over 69 counts (11% of their mean change with coverage), and 0.23 at worst.", "In 54 random cases with no spin in the narrower cells, VASP's r²SCAN+rVV10 gave the changes in a copy's mean energy with coverage within 0.011 eV of this program's on average (2.4% of their mean size), and 0.05 eV at worst."], "search": "At each count the learned potential PET-MAD began 64 to 96 relaxations, of ordered and random arrangements and of changes to the lowest. Another learned potential also ranked the lowest, with short anneals. DFT relaxed up to 6 of each count, and a lower one may exist.", "reaction": "CO(g) → CO*", "how_to_read": "A further copy's energy is the mean for those added since the row before. Structures have z from the clean slab's highest atom. Only the last listed copy vibrates, with everything else still, and it needn't be a typical one.", "clean_face_in_rev-vdW-DF2": {"sides_Å": [[10.44, 0.0], [-2.09, 10.23]], "repeats_of_its_smallest_cell": 6, "work_function_eV": 5.15, "highest_atoms_Å": "Rh 5.91 0.85 -2.24; Rh 5.91 9.37 -2.24; Rh 3.82 2.55 -2.24; Rh 8.00 7.67 -2.24; Rh -0.35 5.96 -2.24; Rh 1.74 4.26 -2.24; Rh 0.00 8.52 -1.37; Rh 2.08 6.82 -1.37; Rh 0.00 0.00 -1.37; Rh 4.17 5.11 -1.37; Rh 6.26 3.41 -1.37; Rh 8.35 1.70 -1.37; Rh 2.43 9.36 -0.72; Rh 4.51 7.66 -0.72; Rh 2.43 0.84 -0.72; Rh 6.60 5.95 -0.72; Rh 8.69 4.25 -0.72; Rh 0.34 2.55 -0.72; Rh 4.83 1.66 0.00; Rh 6.92 -0.05 0.00; Rh 2.75 3.36 0.00; Rh 6.92 8.48 0.00; Rh -1.43 6.77 0.00; Rh 0.66 5.07 0.00"}, "layers": [{"copies": 1, "per_nm²": 0.9, "each_further_copy_eV": {"rev-vdW-DF2": -2.17, "r²SCAN+rVV10": -2.37, "optB88-vdW": -2.11, "RPBE": -1.75, "range": "0.62 eV, 30% of their mean size (0.26 eV without RPBE)", "signs": "agree"}, "in_rev-vdW-DF2": {"copies_by_their_bonds": {"C to 2 Rh": 1}, "bonds_to_the_slab_Å": {"C–Rh": "2.01"}, "mean_bader_charge_e": -0.25, "work_function_eV": 5.5, "largest_move_of_a_slab_atom_Å": 0.06, "the_last_copy's_wavenumbers_cm-1": "37 165 286 349 361 1832", "structure_Å": "C 2.13 4.73 1.41; O 2.45 5.12 2.47"}}, {"copies": 6, "per_nm²": 5.6, "each_further_copy_eV": {"rev-vdW-DF2": -2.13, "r²SCAN+rVV10": -2.32, "optB88-vdW": -2.07, "RPBE": -1.66, "range": "0.66 eV, 32% of their mean size (0.25 eV without RPBE)", "signs": "agree"}, "mean_of_all_copies_eV": {"rev-vdW-DF2": -2.13, "r²SCAN+rVV10": -2.33, "optB88-vdW": -2.08, "RPBE": -1.68}, "in_rev-vdW-DF2": {"copies_by_their_bonds": {"C to 2 Rh": 6}, "bonds_to_the_slab_Å": {"C–Rh": "2.03"}, "to_the_nearest_other_copy_Å": "2.89 to 2.90", "mean_bader_charge_e": -0.19, "work_function_eV": 6.62, "largest_move_of_a_slab_atom_Å": 0.14, "the_last_copy's_wavenumbers_cm-1": "45 192 352 361 393 1869", "structure_Å": "C 5.78 9.21 1.62; O 5.65 9.05 2.77; C 8.51 8.29 1.42; O 8.93 8.80 2.39; C 6.42 1.48 1.42; O 6.83 1.99 2.39; C 2.24 4.87 1.43; O 2.65 5.37 2.41; C 3.66 2.35 1.61; O 3.51 2.17 2.76; C 9.92 5.76 1.61; O 9.78 5.58 2.76"}}, {"copies": 8, "per_nm²": 7.5, "each_further_copy_eV": {"rev-vdW-DF2": -1.91, "r²SCAN+rVV10": -2.11, "optB88-vdW": -1.9, "RPBE": -1.36, "range": "0.75 eV, 41% of their mean size (0.21 eV without RPBE)", "signs": "agree"}, "mean_of_all_copies_eV": {"rev-vdW-DF2": -2.08, "r²SCAN+rVV10": -2.27, "optB88-vdW": -2.03, "RPBE": -1.6}, "in_rev-vdW-DF2": {"copies_by_their_bonds": {"C to 2 Rh": 6, "C to 1 Rh": 2}, "bonds_to_the_slab_Å": {"C–Rh": "1.85 to 2.03"}, "to_the_nearest_other_copy_Å": "2.88 to 3.25", "mean_bader_charge_e": -0.16, "work_function_eV": 6.65, "largest_move_of_a_slab_atom_Å": 0.18, "the_last_copy_is_bonded": "C to 1 Rh", "the_last_copy's_wavenumbers_cm-1": "62 65 390 391 429 2010", "structure_Å": "C 5.82 9.26 1.63; O 5.73 9.12 2.79; C 8.59 8.40 1.36; O 9.03 8.95 2.29; C 6.44 1.50 1.41; O 6.87 2.02 2.36; C 2.33 4.98 1.36; O 2.79 5.53 2.29; C 3.73 2.45 1.63; O 3.62 2.32 2.79; C -0.39 5.92 1.64; O -0.47 5.81 2.80; C -0.06 2.08 1.21; O -0.28 1.83 2.31; C 6.23 5.47 1.21; O 6.03 5.20 2.31"}}, {"copies": 10, "per_nm²": 9.4, "each_further_copy_eV": {"rev-vdW-DF2": -1.78, "r²SCAN+rVV10": -1.98, "optB88-vdW": -1.71, "RPBE": -1.07, "range": "0.91 eV, 56% of their mean size (0.27 eV without RPBE)", "signs": "agree"}, "mean_of_all_copies_eV": {"rev-vdW-DF2": -2.02, "r²SCAN+rVV10": -2.21, "optB88-vdW": -1.97, "RPBE": -1.49}, "in_rev-vdW-DF2": {"copies_by_their_bonds": {"C to 2 Rh": 7, "C to 1 Rh": 2, "C to 3 Rh": 1}, "bonds_to_the_slab_Å": {"C–Rh": "1.85 to 2.11"}, "to_the_nearest_other_copy_Å": "2.75 to 3.24", "mean_bader_charge_e": -0.17, "work_function_eV": 6.87, "largest_move_of_a_slab_atom_Å": 0.22, "the_last_copy_is_bonded": "C to 3 Rh", "the_last_copy's_wavenumbers_cm-1": "155 179 283 322 375 1749", "structure_Å": "C 5.86 9.34 1.63; O 5.74 9.22 2.79; C -1.98 8.18 1.52; O -1.65 8.54 2.57; C 6.64 1.69 1.28; O 7.15 2.29 2.14; C 1.90 4.51 1.67; O 1.98 4.68 2.81; C 4.03 2.76 1.66; O 4.14 2.78 2.81; C -0.72 5.57 1.55; O -1.03 5.25 2.63; C 0.02 1.90 1.18; O -0.14 1.56 2.26; C 6.12 5.59 1.21; O 5.86 5.42 2.32; C 1.15 10.01 0.90; O 0.94 9.83 2.03; C 2.80 7.61 0.49; O 2.71 7.33 1.63"}}, {"copies": 12, "per_nm²": 11.2, "each_further_copy_eV": {"rev-vdW-DF2": -1.51, "r²SCAN+rVV10": -1.7, "optB88-vdW": -1.39, "RPBE": -0.59, "range": "1.11 eV, 86% of their mean size (0.31 eV without RPBE)", "signs": "agree"}, "mean_of_all_copies_eV": {"rev-vdW-DF2": -1.93, "r²SCAN+rVV10": -2.13, "optB88-vdW": -1.87, "RPBE": -1.34}, "in_rev-vdW-DF2": {"copies_by_their_bonds": {"C to 2 Rh": 10, "C to 3 Rh": 2}, "bonds_to_the_slab_Å": {"C–Rh": "2.03 to 2.11"}, "to_the_nearest_other_copy_Å": "2.73 to 2.85", "mean_bader_charge_e": -0.17, "work_function_eV": 7.14, "largest_move_of_a_slab_atom_Å": 0.22, "the_last_copy_is_bonded": "C to 3 Rh", "the_last_copy's_wavenumbers_cm-1": "174 215 319 360 381 1761", "structure_Å": "C 1.19 1.53 0.96; O 1.02 1.40 2.11; C 5.37 6.64 0.96; O 5.20 6.52 2.11; C 7.52 4.88 0.96; O 7.43 4.69 2.11; C 3.35 -0.23 0.96; O 3.25 -0.43 2.11; C 6.04 1.03 1.68; O 6.01 1.08 2.84; C -0.23 6.14 1.68; O -0.25 6.20 2.84; C 1.89 4.42 1.68; O 1.96 4.42 2.84; C 6.07 9.54 1.68; O 6.14 9.53 2.84; C 4.40 3.26 1.44; O 4.76 3.70 2.45; C 8.58 8.37 1.44; O 8.94 8.82 2.45; C 8.99 2.49 0.50; O 8.75 2.20 1.62; C 2.73 7.61 0.49; O 2.49 7.31 1.62"}}, {"copies": 14, "per_nm²": 13.1, "each_further_copy_eV": {"rev-vdW-DF2": -0.73, "r²SCAN+rVV10": -0.93, "optB88-vdW": -0.62, "RPBE": 0.24, "range": "1.17 eV, 186% of their mean size (0.31 eV without RPBE)", "signs": "differ, but only by RPBE's"}, "mean_of_all_copies_eV": {"rev-vdW-DF2": -1.76, "r²SCAN+rVV10": -1.96, "optB88-vdW": -1.69, "RPBE": -1.12}, "in_rev-vdW-DF2": {"copies_by_their_bonds": {"C to 3 Rh": 6, "C to 2 Rh": 6, "C to 1 Rh": 2}, "bonds_to_the_slab_Å": {"C–Rh": "1.89 to 2.52"}, "to_the_nearest_other_copy_Å": "2.67 to 2.79", "mean_bader_charge_e": -0.17, "work_function_eV": 7.04, "largest_move_of_a_slab_atom_Å": 0.36, "the_last_copy_is_bonded": "C to 1 Rh", "the_last_copy's_wavenumbers_cm-1": "101 145 364 404 441 2048", "structure_Å": "C 1.42 1.59 0.95; O 1.40 1.41 2.11; C -0.40 8.46 0.66; O -0.21 8.94 1.71; C 9.51 3.10 0.94; O 9.32 2.91 2.08; C 5.07 8.59 1.27; O 4.79 8.37 2.39; C 7.52 6.97 1.51; O 7.21 6.61 2.57; C 6.91 1.06 1.78; O 6.94 1.39 2.88; C 2.25 10.30 1.24; O 2.12 10.07 2.37; C 6.95 4.13 0.46; O 6.72 3.90 1.60; C -0.35 5.94 1.71; O -0.40 5.96 2.87; C 1.92 4.47 1.70; O 1.99 4.54 2.86; C 4.77 5.88 0.46; O 4.57 5.61 1.60; C 2.49 7.63 0.47; O 2.28 7.33 1.59; C 4.10 2.81 1.66; O 4.25 2.88 2.80; C 7.46 9.68 1.81; O 7.60 10.16 2.83"}}, {"copies": 15, "per_nm²": 14.1, "each_further_copy_eV": {"rev-vdW-DF2": 0.05, "r²SCAN+rVV10": -0.1, "optB88-vdW": 0.19, "RPBE": 1.06, "range": "1.16 eV, 331% of their mean size (0.29 eV without RPBE)", "signs": "differ"}, "mean_of_all_copies_eV": {"rev-vdW-DF2": -1.64, "r²SCAN+rVV10": -1.83, "optB88-vdW": -1.57, "RPBE": -0.97}, "in_rev-vdW-DF2": {"copies_by_their_bonds": {"C to 2 Rh": 8, "C to 3 Rh": 6, "C to 1 Rh": 1}, "bonds_to_the_slab_Å": {"C–Rh": "1.91 to 2.27"}, "to_the_nearest_other_copy_Å": "2.49 to 2.83", "mean_bader_charge_e": -0.17, "work_function_eV": 7.07, "largest_move_of_a_slab_atom_Å": 0.47, "the_last_copy_is_bonded": "C to 2 Rh", "the_last_copy's_wavenumbers_cm-1": "160 263 339 399 416 1860", "structure_Å": "C 2.55 7.63 0.43; O 2.33 7.35 1.56; C -0.54 8.61 0.53; O -0.42 9.17 1.55; C 4.06 2.82 1.76; O 4.15 2.91 2.91; C 1.46 1.79 0.94; O 1.27 1.55 2.08; C 5.08 8.63 1.40; O 4.72 8.35 2.48; C -0.18 6.35 1.71; O -0.11 6.57 2.84; C 7.52 9.20 2.16; O 7.71 9.44 3.25; C 6.96 4.03 0.43; O 6.74 3.75 1.56; C 8.54 1.20 0.53; O 9.07 1.42 1.55; C 4.78 5.85 0.46; O 4.57 5.60 1.60; C 1.95 4.54 1.76; O 2.02 4.65 2.91; C 7.44 6.70 1.40; O 7.24 6.30 2.48; C 9.64 3.99 1.16; O 9.43 3.77 2.29; C 6.26 1.09 1.71; O 6.46 1.20 2.84; C 4.07 0.02 1.16; O 3.89 -0.23 2.29"}}, {"copies": 16, "per_nm²": 15.0, "each_further_copy_eV": {"rev-vdW-DF2": 0.38, "r²SCAN+rVV10": 0.23, "optB88-vdW": 0.38, "RPBE": 1.09, "range": "0.86 eV, 165% of their mean size (0.15 eV without RPBE)", "signs": "agree"}, "mean_of_all_copies_eV": {"rev-vdW-DF2": -1.51, "r²SCAN+rVV10": -1.7, "optB88-vdW": -1.45, "RPBE": -0.84}, "in_rev-vdW-DF2": {"copies_by_their_bonds": {"C to 3 Rh": 8, "C to 2 Rh": 6, "C to 1 Rh": 2}, "bonds_to_the_slab_Å": {"C–Rh": "1.91 to 2.45"}, "to_the_nearest_other_copy_Å": "2.43 to 2.61", "mean_bader_charge_e": -0.16, "work_function_eV": 6.84, "largest_move_of_a_slab_atom_Å": 0.65, "the_last_copy_is_bonded": "C to 3 Rh", "the_last_copy's_wavenumbers_cm-1": "214 283 331 361 410 1723", "structure_Å": "C 3.39 0.41 1.04; O 3.18 0.05 2.13; C -1.69 8.23 1.64; O -1.25 8.54 2.66; C 4.85 5.95 0.43; O 4.73 5.80 1.60; C -0.27 3.40 1.04; O -0.58 3.12 2.13; C 5.91 0.85 1.75; O 5.85 0.77 2.91; C 0.68 0.83 0.43; O 0.56 0.68 1.60; C 7.55 5.54 1.04; O 7.35 5.18 2.14; C 6.38 7.83 2.31; O 6.17 7.59 3.40; C 4.57 3.12 1.64; O 5.02 3.44 2.66; C 2.22 2.71 2.31; O 2.02 2.46 3.40; C 7.54 2.85 0.21; O 7.42 2.71 1.38; C 8.40 -0.01 1.63; O 8.63 0.50 2.65; C -0.36 5.95 1.75; O -0.42 5.87 2.91; C 3.89 8.52 1.03; O 3.58 8.24 2.13; C 2.14 5.10 1.64; O 2.36 5.61 2.66; C 1.27 7.96 0.20; O 1.15 7.81 1.38"}}, {"copies": 18, "per_nm²": 16.9, "each_further_copy_eV": {"rev-vdW-DF2": 0.52, "r²SCAN+rVV10": 0.43, "optB88-vdW": 0.69, "RPBE": 1.6, "range": "1.17 eV, 144% of their mean size (0.26 eV without RPBE)", "signs": "agree"}, "mean_of_all_copies_eV": {"rev-vdW-DF2": -1.29, "r²SCAN+rVV10": -1.47, "optB88-vdW": -1.21, "RPBE": -0.57}, "in_rev-vdW-DF2": {"copies_by_their_bonds": {"C to 3 Rh": 12, "C to 1 Rh": 6}, "bonds_to_the_slab_Å": {"C–Rh": "1.92 to 2.18"}, "to_the_nearest_other_copy_Å": "2.18 to 2.57", "mean_bader_charge_e": -0.15, "work_function_eV": 6.84, "largest_move_of_a_slab_atom_Å": 0.4, "the_last_copy_is_bonded": "C to 1 Rh", "the_last_copy's_wavenumbers_cm-1": "173 218 331 444 455 2049", "structure_Å": "C 5.35 2.30 2.15; O 5.43 2.39 3.28; C 8.94 2.42 0.35; O 8.76 2.20 1.50; C 5.11 8.40 1.32; O 4.83 8.05 2.41; C 3.03 10.10 1.32; O 2.75 9.76 2.41; C 0.59 0.72 0.35; O 0.41 0.50 1.50; C 6.85 4.13 0.35; O 6.67 3.91 1.50; C 0.94 3.28 1.32; O 0.66 2.94 2.40; C 9.29 4.99 1.32; O 9.01 4.64 2.41; C 7.20 6.69 1.32; O 6.92 6.35 2.41; C 3.03 1.58 1.32; O 2.75 1.23 2.40; C 2.67 7.54 0.35; O 2.49 7.32 1.50; C -0.91 7.41 2.15; O -0.83 7.50 3.29; C 3.27 4.00 2.15; O 3.34 4.09 3.28; C 0.59 9.24 0.35; O 0.41 9.02 1.50; C 4.76 5.83 0.35; O 4.58 5.61 1.50; C 1.18 5.70 2.15; O 1.26 5.80 3.28; C 7.44 0.59 2.15; O 7.52 0.69 3.29; C 7.44 9.11 2.15; O 7.52 9.21 3.29"}}, {"copies": 19, "per_nm²": 17.8, "each_further_copy_eV": {"rev-vdW-DF2": 3.72, "r²SCAN+rVV10": 3.71, "optB88-vdW": 3.82, "RPBE": 4.65, "range": "0.94 eV, 24% of their mean size (0.11 eV without RPBE)", "signs": "agree"}, "mean_of_all_copies_eV": {"rev-vdW-DF2": -1.03, "r²SCAN+rVV10": -1.19, "optB88-vdW": -0.94, "RPBE": -0.3}, "in_rev-vdW-DF2": {"copies_by_their_bonds": {"C to 3 Rh": 10, "C to 1 Rh": 6, "C to 2 Rh": 2, "C to 4 Rh": 1}, "bonds_to_the_slab_Å": {"C–Rh": "1.92 to 2.22"}, "to_the_nearest_other_copy_Å": "2.06 to 2.63", "mean_bader_charge_e": -0.16, "work_function_eV": 6.73, "largest_move_of_a_slab_atom_Å": 0.58, "the_last_copy_is_bonded": "C to 3 Rh", "the_last_copy's_wavenumbers_cm-1": "287 342 384 463 496 1669", "structure_Å": "C 2.97 1.51 1.32; O 2.70 1.18 2.41; C 7.19 6.67 1.48; O 6.89 6.31 2.56; C 5.28 8.64 1.70; O 4.92 8.27 2.74; C 1.36 5.82 2.17; O 1.45 5.99 3.30; C 2.64 7.59 0.26; O 2.46 7.40 1.43; C 0.56 9.23 0.31; O 0.41 9.02 1.48; C 7.22 4.20 0.49; O 7.17 3.88 1.62; C 5.32 2.09 2.26; O 5.34 2.21 3.39; C 7.56 9.18 2.27; O 7.64 9.35 3.40; C 0.58 0.69 0.31; O 0.41 0.50 1.48; C 3.07 3.93 2.26; O 3.19 3.97 3.39; C -0.87 7.54 2.27; O -0.72 7.65 3.40; C 4.77 3.71 0.26; O 4.99 3.98 1.46; C 7.52 0.79 2.17; O 7.67 0.91 3.30; C 0.84 3.27 1.37; O 0.58 2.89 2.45; C 3.03 10.00 1.37; O 2.71 9.67 2.45; C 9.50 5.19 1.70; O 9.20 4.77 2.74; C 4.75 6.21 0.49; O 4.45 6.10 1.62; C 9.00 2.40 0.26; O 8.85 2.19 1.43"}}], "denser_layers": "The search stopped once further copies bound over 3.5 eV more weakly than a lone one on PET-MAD. Beyond 16 in the cell further copies are unbound against CO(g) in every method, so those rows are forced packings. A real layer may saturate well before that.", "lower_structures": ["In rev-vdW-DF2, with 19 in the cell, a start in which one of the slab's atoms left its site ended 4.48 eV a cell lower, so that layer is at best metastable."], "whether_the_methods_agree_on_further_copies": {"margin_eV": 0.05, "on_each_member's_sign": {"agree": 8, "disagree": 2}, "on_each_pair's_order": {"agree": 43, "disagree": 0, "too_close_to_tell": 2}}, "run_times": ["a search for a fragment's layers with the learned potential PET-MAD (116 atoms): 4,606 s on 16 vCPUs (AMD EPYC).", "anneals by molecular dynamics, and relaxations with a learned potential, and not DFT, 10 runs (74 to 110 atoms): 40 to 107 s each on one shared H100.", "relaxations with a learned potential, and not DFT, 10 runs (74 to 110 atoms): 1 to 3 s each on one shared H100.", "rev-vdW-DF2 relaxation of a slab in our DFT code, 45 runs (72 to 110 atoms): 34 to 1,088 s each on 16 vCPUs (AMD EPYC, Intel Xeon).", "rev-vdW-DF2 single point on a slab in our DFT code, with a search for lower electronic states, 12 runs (72 to 110 atoms): 25 to 668 s each on 16 vCPUs (AMD EPYC, Intel Xeon).", "r²SCAN+rVV10 single point on a slab in our DFT code, with a search for lower electronic states, 11 runs (72 to 110 atoms): 122 to 312 s each on 16 vCPUs (AMD EPYC).", "optB88-vdW single point on a slab in our DFT code, with a search for lower electronic states, 11 runs (72 to 110 atoms): 38 to 172 s each on 16 vCPUs (AMD EPYC, Intel Xeon).", "RPBE single point on a slab in our DFT code, with a search for lower electronic states, 11 runs (72 to 110 atoms): 29 to 92 s each on 16 vCPUs (AMD EPYC, Intel Xeon).", "rev-vdW-DF2 force constants of an adsorbate by finite differences in our DFT code, 10 runs (74 to 110 atoms): 211 to 395 s each on 16 vCPUs (AMD EPYC, Intel Xeon)."]}